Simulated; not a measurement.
{"formula": "Al2GeO5", "space_group": "P-1", "property": "point defect", "of": {"defect": "interstitial H"}, "method": {"name": "HSE06 supercell at one k-point, with the atoms held where r²SCAN left them after a search in PBEsol, and corrected for its size", "program": "VASP 6.6.1, with our DFT code for the band gap and the permittivities, and pydefect 0.10.1 for the correction", "known_error": "Hydrogen's levels were 0.09 eV from measured ones on average in eight semiconductors, though in wide gaps it came out deep where a shallow state is also seen."}, "notes": ["Charges from +1 to −1 were calculated, in a supercell of 96 atoms whose images lie 9.8 Å apart. There, at one mean-value k-point, away from Γ, VASP relaxed eleven defect structures with PBEsol, and then, with r²SCAN, the best at each charge that the defect held. A relaxation stops, often at its first step in the second functional, once it is predicted to gain under 4 meV more in the first or 8 meV in the second, and that gain is counted. One that runs out of steps may have up to 50 meV left. The size correction (after Kumagai and Oba) uses a static permittivity of 8.0 to 9.1 by axis.", "Only its likeliest places were calculated, so a lower one may have been missed. Only the nearest neighbours are listed, so longer bonds may be left out.", "The remaining notes are on the crystal's structure and ground state.", "The gap in r²SCAN is typically 20 to 30% too narrow, by our tests."], "caution": "Some of these results are doubtful; see the notes after them.", "values": {"host_band_gap_eV": 6.04, "stable_charges": [1, -1], "transition_levels": [{"charges": "+1/-1", "above_valence_band_eV": 4.51, "below_conduction_band_eV": 1.53}]}, "structure": {"cell": {"a": 5.641, "b": 7.262, "c": 8.03, "alpha": 73.91, "beta": 89.86, "gamma": 78.86}, "sites": [["Al", "2i", 0.0446, 0.3177, 0.2971], ["Al", "2i", 0.1409, 0.9025, 0.3898], ["Al", "2i", 0.3392, 0.1078, 0.0885], ["Al", "2i", 0.4484, 0.7083, 0.6974], ["Ge", "2i", 0.2059, 0.7015, 0.066], ["Ge", "2i", 0.309, 0.2944, 0.6679], ["O", "2i", 0.048, 0.2918, 0.0597], ["O", "2i", 0.0583, 0.2833, 0.5475], ["O", "2i", 0.1367, 0.8826, 0.631], ["O", "2i", 0.1639, 0.8989, 0.159], ["O", "2i", 0.2519, 0.5117, 0.7326], ["O", "2i", 0.258, 0.4882, 0.2438], ["O", "2i", 0.3215, 0.1185, 0.3183], ["O", "2i", 0.3732, 0.1029, 0.8625], ["O", "2i", 0.4425, 0.7256, 0.4607], ["O", "2i", 0.4465, 0.7171, 0.9284]], "relaxed_in": "r²SCAN", "starting_structure": "a guess, made by putting other elements into another crystal's structure, and relaxing or resizing it with learned potentials"}, "ground_state": {"method": "r²SCAN", "program": "our DFT code", "energy_above_hull_meV_per_atom": 0, "magnetic_order": "none"}, "notes_on_the_results": {"notes": ["VASP then ran HSE06 on four of the defect's structures and on the perfect cell, with the atoms held. Those are the states that were stable in r²SCAN or might become so, and the hybrid hasn't tested any other charge. The valence-band top is the perfect cell's highest level, moved by r²SCAN's step from its k-point to the true top, and the gap of 6.0 eV is HSE06's by our DFT code.", "As the Fermi level rises through the gap, the defect's charge goes from +1 to −1. (+1/−1) lies 4.51 eV above the valence-band top and 1.53 eV below the conduction-band bottom. It takes more than one electron at once (negative U), and there the charge 0 lies 0.88 eV higher.", "Counting from the valence-band top, the study from r²SCAN's energies, in the same gap, has (+1/−1) at 4.47 eV.", "At a charge of +1, it has 1 O at 1.00 Å. At a charge of −1, it has 2 Ge at 1.64 Å.", "HSE06 often makes so wide a gap too narrow, by a few tenths of an eV or, in the widest, by over 2 eV, so levels may lie further from one edge or both than is given, and one just inside the true gap may be missed."]}, "run_times": {"this_property": ["Our DFT code, r²SCAN single point (32 atoms, 36 k-points): 13 s on 16 vCPUs (Intel Xeon).", "Our DFT code, HSE06 single point with band energies (32 atoms, 18 k-points, bands at 1 k-point): 76 s on 16 vCPUs (Intel Xeon).", "Our DFT code, r²SCAN single point with band energies (32 atoms, 60 k-points, bands at 4 k-points): 10 s on 16 vCPUs (Intel Xeon).", "Our DFT code, r²SCAN DFPT Γ-point phonons, permittivity and Born charges with their ground state (32 atoms, 36 k-points, further k-points of its own for the field's response): 1.8 min on 16 vCPUs (AMD EPYC).", "pydefect, finite-size charge corrections, 18 runs: 2 to 3 s each on 4 vCPUs, summing to 37 s.", "Its runs, timed or not, include those on the perfect crystal, and the semilocal search for the defect's structures."]}}